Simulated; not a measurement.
{"formula": "BaZnGeO4", "space_group": "P6_3", "property": "relaxed structure and formation energy", "method": {"name": "r²SCAN", "program": "dft", "known_error": "On oxides and halides in our tests, it missed measured formation enthalpies by 0.07 eV per atom and volumes by 1% on average. Its competing phases and elements may have used any of our builds. Put on one zero, their energies agreed within 0.13 meV per atom in nine of ten, but about one magnetic run in fifty ended in another state."}, "notes": ["A learned potential took the relaxation's first steps, and DFT finished it. No distortion of lower symmetry was looked for, except any that an order of spins or orbitals brings, so the crystal may be unstable against one.", "The hull is built from a list of measured and predicted phases of these elements, in the same method. Most of those were relaxed by a learned potential and then loosely by DFT, which in a few left the potential's cell as it was.", "A label such as Ba1 counts that element's sites, in the structure's order.", "The formation energy is relative to bcc Ba, hcp Zn, diamond Ge and O₂ molecules.", "Our list of phases has no other structure of this formula, so none was compared.", "The relaxed crystal is itself among the listed phases, one from the Materials Project.", "The gap in r²SCAN is typically 20 to 30% too narrow, by our tests."], "values": {"formation_energy_eV_per_atom": -2.257, "energy_above_hull_meV_per_atom": 17, "cohesive_energy_eV_per_atom": 4.94, "band_gap_eV": 3.64, "gap_is_direct": false, "least_direct_gap_eV": 3.7, "density_g_per_cm3": 5.07, "volume_Å3_per_atom": 15.87, "magnetic_order": "none", "dimensions_of_bonding": 3, "is_polar": true, "nearest_neighbours_Å": {"Ge–O": 1.75, "Zn–O": 1.93, "Ba–O": 2.62}, "neighbours": {"Ba1": "9 O (3 at 2.82, 3 at 2.91 and 3 at 3.08 Å) [3 more O at 3.68 Å]", "Ba2": "6 O (3 at 2.62 and 3 at 2.85 Å) [3 more O at 3.58 Å]", "Ba3": "6 O (3 at 2.64 and 3 at 2.76 Å) [BaO₆ octahedron, angles 72 to 103°]", "Zn": "4 O at 1.93 to 1.98 Å [ZnO₄, with angles of 98 to 122°]", "Ge": "4 O (2 at 1.75, 1 at 1.76 and 1 at 1.77 Å) [GeO₄ tetrahedron, angles 106 to 113°]", "O1": "1 Ge at 1.75 Å, 1 Zn at 1.98 Å (Ge–O–Zn 141°) and 2 Ba at 2.62 and 3.08 Å", "O2 and O3": "1 Ge at 1.75 to 1.77 Å, 1 Zn at 1.94 to 1.95 Å (Ge–O–Zn 123 to 125°) and 2 Ba at 2.76 to 2.91 Å", "O4": "1 Ge at 1.76 Å, 1 Zn at 1.93 Å (Ge–O–Zn 119°) and 1 Ba at 2.64 Å"}, "shortest_distances_of_other_pairs_Å": {"Zn–Ge": 3.17, "Ba–Zn": 3.42, "Ba–Ge": 3.61}, "lowest_mixture_of_other_formulas": [{"formula": "Ba2ZnGe2O7", "space_group": "P-42_1m", "share_of_atoms": 0.857, "formation_energy_eV_per_atom": -2.381, "structure_is_from": "the Materials Project"}, {"formula": "ZnO", "space_group": "P6_3mc", "share_of_atoms": 0.143, "formation_energy_eV_per_atom": -1.636, "structure_is_from": "the Materials Project"}], "energy_above_that_mixture_meV_per_atom": 17}, "structure": {"cell": {"a": 9.326, "c": 8.85}, "sites": [["Ba", "2a", 0, 0, 0.0021], ["Ba", "2b", "1/3", "2/3", 0], ["Ba", "2b", "1/3", "2/3", 0.471], ["Zn", "6c", 0.0082, 0.3407, 0.1773], ["Ge", "6c", 0.0138, 0.3308, 0.7798], ["O", "6c", 0.0869, 0.3628, 0.9665], ["O", "6c", 0.1018, 0.5701, 0.2427], ["O", "6c", 0.1093, 0.8843, 0.2587], ["O", "6c", 0.1909, 0.4189, 0.6648]], "relaxed_in": "r²SCAN", "before_relaxation": {"source": "a calculated one from the Alexandria database", "space_group": "P6_3", "cell": {"a": 9.473, "c": 8.961}, "sites": [["Ba", "2a", 0, 0, 0], ["Ba", "2b", "1/3", "2/3", 0.0064], ["Ba", "2b", "1/3", "2/3", 0.4733], ["Zn", "6c", 0.0083, 0.3391, 0.1788], ["Ge", "6c", 0.0147, 0.3326, 0.7811], ["O", "6c", 0.0891, 0.3644, 0.9673], ["O", "6c", 0.101, 0.5686, 0.2458], ["O", "6c", 0.107, 0.8818, 0.2593], ["O", "6c", 0.1913, 0.4195, 0.6661]]}}, "notes_on_the_results": {"notes": ["Through its 9 O, Ba1 shares faces with 2 Ba, edges with 3 Zn and 3 Ge, and corners with 3 Ba, 3 Zn and 3 Ge. Through its 6 O, Ba2 shares a face with 1 Ba, edges with 3 Zn, and corners with 3 Ba (Ba–O–Ba 142°) and 6 Ge. Through its 6 O, Ba3 shares a face with 1 Ba, and corners with 6 Zn and 6 Ge. Through its 4 O, Zn shares edges with 2 Ba, and corners with 3 Ba and 4 Ge. Through its 4 O, Ge shares an edge with 1 Ba, and corners with 5 Ba and 4 Zn.", "No moments survive from a start with parallel spins.", "The band gap is indirect, from a point near k = (0, 0, 0.3) to Γ. At their nearest, the two edges' k-points lie 0.21 Å⁻¹ apart. The least direct gap lies at Γ. Here k is in the reciprocal axes of the conventional cell."]}, "run_times": {"relaxation_and_ground_state": ["The learned potential PET-MAD, first guess at the structure, which DFT may not use (42 atoms): 16 s on 4 vCPUs (AMD EPYC).", "r²SCAN single point, 2 runs (42 atoms): 18 s (80 k-points) and 20 s (3×3×3 k-mesh, spin-polarised) on 16 vCPUs (AMD EPYC).", "r²SCAN relaxation (42 atoms, 3×3×3 k-mesh, 5 steps): 21 s on 16 vCPUs (AMD EPYC).", "r²SCAN single point with band energies, 2 runs (42 atoms, 3×3×3 k-mesh): 17 s (bands at 9 k-points) and 41 s (bands at 47 k-points) on 16 vCPUs (AMD EPYC).", "Together these used 32 vCPU-minutes."]}}